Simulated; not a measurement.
{"series": "Se on Sb in AlSb", "what_changes": "the dopant's concentration, and with it the shape of its ordered array", "about": "These values are gathered from the members' own records, and the series may have further members that aren't given here. A pair of members is compared in the methods that have both. The methods disagree on it if two put it in opposite orders, each by more than any stated margin, and it's otherwise too close to tell if one is within that margin. Signs are counted likewise. A percentage is null where the mean size is within the margin. Agreement between methods doesn't show that they're right.", "quantities": [{"quantity": "the lattice's mean linear strain over the dopants' density, in Å³", "methods_and_checks": [{"for": ["1.56% of the Sb sites (2.7×10²⁰ cm⁻³)", "3.12% of the Sb sites (5.4×10²⁰ cm⁻³)"], "about": "r²SCAN in VASP 6.6.1 (our patched build): the stress of an ordered supercell, relaxed at the undoped lattice, over the host's stiffness. Against measured lattices, for 17 dopants in Si, Ge, diamond, GaAs, GaSb and two oxides, the median error in the strain over the dopants' density was 0.25 Å³, or 9%, with every sign right, which passed our check. In those oxides, Nb's in SrTiO₃ was 1% too large, and Sn's in In₂O₃ 37% too small. It has no layered host."}, {"for": ["6.25% of the Sb sites (1.1×10²¹ cm⁻³)"], "about": "r²SCAN in VASP 6.6.1 (our patched build): the stress of an ordered supercell, relaxed at the undoped lattice, over the host's stiffness. Against measured lattices, for 17 dopants in Si, Ge, diamond, GaAs, GaSb and two oxides, the median error in the strain over the dopants' density was 0.25 Å³, or 9%, with every sign right, which passed our check. In those oxides, Nb's in SrTiO₃ was 1% too large, and Sn's in In₂O₃ 37% too small. It has no layered host. "}], "members": [{"member": "1.56% of the Sb sites (2.7×10²⁰ cm⁻³)", "note": "In r²SCAN, TASK and LAK its carriers are neither clearly free nor clearly bound. In r²SCAN, TASK and LAK a band edge isn't well defined.", "r²SCAN": -3.32}, {"member": "3.12% of the Sb sites (5.4×10²⁰ cm⁻³)", "note": "In HSE06, r²SCAN, TASK and LAK its carriers are neither clearly free nor clearly bound. In HSE06, r²SCAN, TASK and LAK a band edge isn't well defined.", "r²SCAN": -3.32}, {"member": "6.25% of the Sb sites (1.1×10²¹ cm⁻³)", "note": "In HSE06 its carriers are neither clearly free nor clearly bound. In HSE06 a band edge isn't well defined. In r²SCAN, TASK and LAK it mixes so much with the band that its mass is rough.", "r²SCAN": -3.27}]}]}